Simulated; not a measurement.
{"formula": "Cs2NaScCl6", "space_group": "Fm-3m", "property": "orbital make-up of the electronic states", "method": {"name": "r²SCAN+rVV10, with Löwdin's projections of the states", "program": "our DFT code", "known_error": "In our tests on 61 crystals, our DFT code and VASP agreed within 0.05 eV on a centre and 1 point on a share nine times in ten, but another choice of orbitals often changes a share by 10 to 60% of itself, and typically moves a centre by 0.1 eV, or by 0.3 for an early metal's d and 0.7 for a metal's p."}, "notes": ["Our DFT code projects the states on free atoms' orbitals, made orthogonal by Löwdin's method, and our own script averages over energy, so counts and shares are approximate.", "A shell's centre is the mean energy of the middle 80% of its filled states, over all its element's atoms, and its marks are the means around their 10% and 90% points. Its count includes its share of the bonds, so a formally empty shell has one too.", "Energies are from the valence-band top, and states are counted down to −17 eV. A shell may have gaps between its marks, so its centre is a mean and needn't be a level. Weight in a distant band can pull a mark far out, and the centre too.", "The shares of the highest filled and the lowest empty state are means over any states that are degenerate with them. Those within 0.3 eV can differ, since a flatter band nearby can outweigh that state.", "The rest of the states lies in shells that aren't named, such as most elements' outer s, or in no orbital, as between the atoms. Most metals' empty p shells aren't projected on, so their neighbours' counts and shares take in part of that weight.", "The empty d shell of Cs isn't projected on, so the other atoms' shares take in part of that weight.", "The d shell of Sc is wide enough to take in part of the neighbours' states, so its weight in the filled states can be too high.", "These states are calculated without spin–orbit coupling, which would split Cs 5p.", "The remaining notes are on the crystal's structure and ground state.", "The gap of a halide in r²SCAN+rVV10 is typically 25 to 35% too narrow, by our tests."], "values": {"filled_shells": {"Cs 5p": {"electrons_per_atom": 6.0, "centre_eV": -5.75, "lower_mark_eV": -5.8, "upper_mark_eV": -5.5}, "Sc 3d": {"electrons_per_atom": 1.5, "centre_eV": null, "lower_mark_eV": null, "upper_mark_eV": -1.4}, "Cl 3p": {"electrons_per_atom": 5.6, "centre_eV": -1.15, "lower_mark_eV": -2.2, "upper_mark_eV": -0.3}}, "shares_within_0.3_eV_of_the_valence_band_top_percent": {"Cl 3p": 99, "the rest": 1}, "shares_within_0.3_eV_of_the_conduction_band_bottom_percent": {"Sc 3d": 86, "Cl 3p": 9, "the rest": 4}, "shares_of_the_highest_filled_state_percent": {"Cl 3p": 100}, "shares_of_the_lowest_empty_state_percent": {"Sc 3d": 87, "Cl 3p": 6, "the rest": 7}}, "structure": {"cell": {"a": 10.406}, "sites": [["Cs", "8c", 0.25, 0.25, 0.25], ["Na", "4a", 0, 0, 0], ["Sc", "4b", 0.5, 0.5, 0.5], ["Cl", "24e", 0.2613, 0, 0]], "relaxed_in": "r²SCAN+rVV10", "starting_structure": "a calculated one from the Materials Project"}, "ground_state": {"method": "r²SCAN+rVV10", "program": "our DFT code", "energy_above_hull_meV_per_atom": 0, "magnetic_order": "none"}, "notes_on_the_results": {"notes": ["Part of Sc 3d lies far down, among the s bands, which pull its lower mark down to −10.9 eV, and can pull its centre too, which comes out at −2.41 eV, so neither is given as a value.", "The highest energy at which Cs 5p holds most of the states is −5.63 eV, and the next band begins 2.40 eV above that."]}, "run_times": {"this_property": ["Our DFT code, r²SCAN+rVV10 single point with density of states (10 atoms, 4×4×4 k-mesh, 9×9×9 k-mesh for the density of states): 7 s on 16 vCPUs (Intel Xeon)."]}}